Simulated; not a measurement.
{"material": "amorphous B₆₂N₂₉C₉ at 3.236 g/cm³", "nominal_atomic_percent": {"B": 62.0, "C": 9.0, "N": 29.0}, "how_its_cells_were_made": "Learned potentials (NEPs) cooled 6 melts of about 100 atoms (starting temperature 4600 to 4900 K) at 10 to 43 K/ps, at the stated density. Of several coolings of each, the amorphous one of lowest energy was annealed by the learned potential PET-MAD. The amorphous ones were 6 from NEP89. VASP, in r²SCAN+rVV10 without spin, then relaxed each glass's atoms at 0 K. Springs hindered gas molecules from forming while it was hot. The density is an input. So fast a quench leaves far more dangling bonds than a real film has, and the composition may really crystallise or unmix.", "cells": 6, "density": {"method": "It's an input.", "g_per_cm3": 3.24}, "pressure": {"method": "The static pressure at that density, in r²SCAN+rVV10 by our DFT code.", "known_error": "It was within 1.5 GPa of VASP's in 19 films. It depends on the quench, and isn't a prediction of a deposited film's stress.", "caution": "Some of these results are doubtful; see the notes after them.", "gpa": 27.5, "notes_on_the_results": {"caution": ["At this density the quenched network is strongly compressed, so the values below aren't those of a film that is free of stress."]}}, "thermal_conductivity": {"method": "Calculated by the harmonic theory of Allen and Feldman, in r²SCAN+rVV10 without spin, by our plane-wave PAW DFT code. That relaxed each cell's atoms again at its volume, to 0.003 eV/Å, and found its force constants by perturbation theory, at 500 eV and the k-point (¼, ¼, ¼). They were interpolated to 4×4×4 wavevectors, with the long-ranged forces of the Born charges. Those forces are left out in cells 4 and 6, and the levels there are smeared by 0.05 eV. A mode's diffusivity sums its couplings to the others by the heat flux, and we gave that sum's delta function a Gaussian's standard deviation of 2.6 to 2.7 meV, which is four spacings of the lower half of the modes. The modes have Bose–Einstein statistics, and the structure is frozen at every temperature. Anharmonicity, the long free paths of sound waves, any electrons' heat and a film's interfaces are left out.", "known_error": "It failed its check, and can read far too low. For 17 films of silicon nitride, silicon and carbon at room temperature, it gave a median 0.7 of the measured value, and 0.4 to 1.0 for eight in ten. It told them apart no better than one constant does. Hydrogenated silicon came out at a third of the measured value, and a bulk diamond-like carbon at under a tenth. Three carbon films read 0.8 to 1.5 at room temperature, and 0.4 to 0.9 at 100 K.", "numerical_tests": "In tests on ten networks' cells, more k-points moved the value at 300 K by 1% or less, and the Born charges' forces by up to 3%. Twice the atoms raised silicon's by 11%. VASP's force constants, with our own sum, agreed within about 1% in one cell.", "cautions": ["Some of these results are doubtful; see the notes after them."], "at_300_k_w_per_m_k": 2.35, "its_standard_error_over_the_cells": 0.04, "by_cell_at_300_k_w_per_m_k": {"1": 2.37, "2": 2.22, "3": 2.45, "4": 2.45, "5": 2.35, "6": 2.27}, "thermal_diffusivity_at_300_k_mm2_per_s": 0.911, "by_temperature_w_per_m_k": {"100 K": 0.51, "150 K": 1.01, "200 K": 1.52, "250 K": 1.97, "300 K": 2.35, "400 K": 2.91, "500 K": 3.27, "600 K": 3.5}, "notes_on_the_results": {"cautions": ["In every cell, halving or doubling the Gaussian changes the value at 300 K by 14 to 17%.", "In every cell, halving or doubling the Gaussian changes the value at 100 K by 43 to 50%.", "Cell 4: Its response to a field was very uneven, or off by over 10% by the program's estimate, so it was run again without the field.", "Cell 6: Its response to a field was very uneven, or off by over 10% by the program's estimate, so it was run again without the field."]}}, "minimum_thermal_conductivity": {"method": "Cahill and Pohl's formula, for comparison, with the speeds of sound from Voigt's averages of VASP's r²SCAN+rVV10 elastic constants. For those a learned potential proposed how the ions follow a strain.", "known_error": "For 17 films, the value at 300 K was a median 0.75 of the measured one, and 0.55 to 1.5 for eight in ten. It told them apart no better than one constant does.", "longitudinal_and_transverse_speeds_km_per_s": [15.2, 9.26], "at_300_k_w_per_m_k": 1.9, "at_high_temperature_w_per_m_k": 5.6}, "thermodynamics": {"method": "Our harmonic sums over the same r²SCAN+rVV10 modes of our DFT code, at constant volume.", "known_error": "They weren't checked against measurements. They leave out anharmonicity, expansion, the glass transition and the configurational entropy.", "heat_capacity_j_per_g_k": {"100 K": 0.0744, "150 K": 0.217, "200 K": 0.404, "250 K": 0.605, "300 K": 0.798, "400 K": 1.13, "500 K": 1.37, "600 K": 1.54}, "vibrational_entropy_at_300_k_j_per_k_and_mole_of_atoms": 4.8, "zero_point_energy_mev_per_atom": 150.0}, "vibrations": {"method": "Our sums over the same harmonic r²SCAN+rVV10 modes and Allen–Feldman diffusivities of our DFT code, with the cells pooled. A participation ratio is 1 where all atoms share a mode's energy equally.", "known_error": "They weren't checked against measurements. In four cells of various glasses, VASP's wavenumbers agreed within about 5 cm⁻¹ (root mean square). So small a cell describes the lowest band poorly, and overstates a localised mode's participation ratio.", "columns": ["per cent of the modes", "their mean diffusivity in mm²/s", "per cent of the conductivity at 300 K", "their mean participation ratio at Γ", "per cent of the infrared intensity at Γ, by the Born charges of cells 1, 2, 3 and 5"], "by_wavenumber_per_cm": {"0 to 100": [0.1, 8.738, 2.1, null, 0.0], "100 to 200": [0.8, 5.071, 10.6, 0.11, 0.8], "200 to 300": [3.0, 1.999, 15.3, 0.35, 1.7], "300 to 400": [5.8, 1.159, 15.4, 0.48, 2.3], "400 to 500": [8.7, 0.906, 15.7, 0.51, 3.6], "500 to 600": [10.5, 0.817, 14.4, 0.52, 4.3], "600 to 700": [11.0, 0.764, 11.5, 0.54, 5.3], "700 to 800": [10.2, 0.636, 7.1, 0.51, 5.9], "800 to 900": [9.8, 0.445, 3.7, 0.45, 8.7], "900 to 1000": [10.3, 0.314, 2.1, 0.41, 12.4], "1000 to 1100": [10.4, 0.244, 1.2, 0.39, 16.9], "1100 to 1200": [9.0, 0.195, 0.6, 0.32, 18.4], "1200 to 1300": [6.2, 0.132, 0.2, 0.22, 10.7], "1300 to 1400": [3.1, 0.069, 0.0, 0.12, 6.5], "1400 to 1500": [1.0, 0.015, 0.0, 0.04, 2.0], "1500 to 1600": [0.2, 0.024, 0.0, 0.04, 0.6]}}, "dielectric_response": {"method": "Perturbation theory in r²SCAN+rVV10 by our DFT code, on a shifted 2×2×2 mesh, with the ions' part from the harmonic modes at Γ. One soft mode can dominate that part in a cell, so these are medians over cells 1, 2, 3 and 5.", "known_error": "These weren't checked against measurements, and defect levels in a quenched cell's gap can inflate them. In 16 cells the electronic constant was a median 7% above that of a method in VASP, and the static one 11%.", "electronic_dielectric_constant": 9.05, "static_dielectric_constant": 15.1, "mean_born_charges_e": {"B": 1.33, "C": -1.81, "N": -2.24}}, "run_times": ["r²SCAN+rVV10 relaxation, perturbation theory with a field and Allen–Feldman sums in our DFT code, 6 runs (99 to 101 atoms): 285 to 357 s each on 16 vCPUs (AMD EPYC).", "r²SCAN+rVV10 relaxation, perturbation theory and Allen–Feldman sums in our DFT code, 2 runs (101 atoms): 267 to 271 s each on 16 vCPUs (AMD EPYC)."]}